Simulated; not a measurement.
{"formula": "SrSiO3", "space_group": "Pna2_1", "property": "spin–orbit splittings at the band edges", "method": {"name": "r²SCAN with spin–orbit coupling", "program": "dft", "known_error": "In our tests on 11 semiconductors with no atom heavier than tellurium, r²SCAN's split-off energies were typically 5% under the measured ones (in Carrier and Wei, arXiv:cond-mat/0403409), while its gaps are usually too narrow, and its spin splittings have had only one test against measurement (Sakano et al., arXiv:1205.3005)."}, "notes": ["The bands, and so the gap, were made self-consistent with spin–orbit coupling, with no atom moved.", "Coordinates of k are in the reciprocal axes of the conventional cell.", "The remaining notes are on the crystal's structure and ground state.", "The gap in r²SCAN is typically 20 to 30% too narrow, by our tests."], "caution": "The crystal's structure or ground state is in some doubt; see the notes after the results.", "structure": {"cell": {"a": 6.445, "b": 11.327, "c": 4.688}, "sites": [["Sr", "4a", 0.0908, 0.1326, 0], ["Si", "4a", 0.1404, 0.4682, 0.0655], ["O", "4a", 0.0793, 0.5028, 0.3993], ["O", "4a", 0.1659, 0.0527, 0.4878], ["O", "4a", 0.2066, 0.3327, 0.037]], "relaxed_in": "r²SCAN", "starting_structure": "a calculated one from the Alexandria database"}, "values": {"r²SCAN_gap_without_the_coupling_eV": 4.97, "r²SCAN_gap_with_the_coupling_eV": 4.97, "valence_top_at": "near k = (0, 0.17, 0)", "conduction_bottom_at": "Γ", "valence_spin_splitting_meV": 6, "valence_spin_splitting_coefficient_α_eV_Å": "under 0.05", "conduction_spin_splitting_meV": 0, "conduction_spin_splitting_coefficient_α_eV_Å": "under 0.05"}, "ground_state": {"method": "r²SCAN", "program": "dft", "energy_above_hull_meV_per_atom": 75, "magnetic_order": "none"}, "notes_on_the_results": {"notes": ["Without the coupling, neither edge is a threefold level that lies clear of the other bands, so no split-off energy is given.", "Spins at the valence edge: the band's two branches lie 6.5 meV apart. The edge lies 0.092 Å⁻¹ from Γ, where time reversal makes them meet, and 1.6 meV higher than the band there. Near Γ they have no splitting that is linear in k, or one with a coefficient under 0.05 eV Å. The fit gives about 0.046, which is too small to be resolved here.", "Spins at the conduction edge: the band's two branches lie within 1 meV of each other. Near Γ they have no splitting that is linear in k, or one with a coefficient under 0.05 eV Å. The fit gives about 0.005, which is too small to be resolved here.", "The remaining notes are on the crystal's structure and ground state.", "The crystal lies 75 meV per atom above another structure of this formula, a measured one (COD 2006166) in space group C2/c."]}, "run_times": {"this_property": ["r²SCAN+SOC single point with band energies (20 atoms, 30 k-points, with a search for the band edges over many further k-points): 65 s on 16 vCPUs (AMD EPYC)."]}}